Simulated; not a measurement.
{"formula": "YNiGa4", "space_group": "Cmcm", "property": "Seebeck coefficient against doping and temperature", "of": {"carriers": "holes"}, "method": {"name": "Boltzmann equation at a constant relaxation time, on HSE06's bands with spin–orbit coupling, as our own script fitted them to its levels and r²SCAN's", "program": "The DFT code and BoltzTraP2 26.3.1", "known_error": "In our tests on five undoped semimetals at 300 K, it had the wrong sign in two, and missed the measured coefficients by 8 to 79 μV/K, while it gave another, Fe₂VAl, a false gap of about 1 eV. In later tests with the DFT code on ScAs and WSi₂, whose bands overlap by over 1 eV, it had the right signs, and missed their small coefficients by up to 7 μV/K. Our only test on a doped crystal whose bands overlap by over 0.1 eV in r²SCAN was Cu₃SbSe₄, which is really a semiconductor, and there it missed measured coefficients by up to 370 μV/K."}, "notes": ["Each mass is that of one parabolic band with as many holes and the same conductivity or Seebeck coefficient. Those are of the holes alone, and count the undoped crystal's own among them.", "The values without an axis are for grains of all orientations side by side.", "While one sign of carrier conducts, the coefficient depends on how the relaxation time changes with energy, and not on its length. The second set of values has scattering in proportion to the density of states, which in doped crystals missed measurements by more, nearly always falling short, and sometimes had the wrong sign. Among undoped semimetals it had the measured sign in CoSi, NbP, NbAs, TaAs and ScAs, but on r²SCAN's bands not in Fe₂VAl.", "Doping only moves the Fermi level in the static crystal's bands, which is crude at 10²¹ per cm³. Phonon drag and polarons are left out, and whether the crystal can be so doped or so heated isn't calculated."], "caution": "Some of these results are doubtful; see the notes after them.", "structure": {"cell": {"a": 4.06, "b": 15.184, "c": 6.543}, "sites": [["Y", "4c", 0, 0.3815, 0.25], ["Ni", "4c", 0, 0.7242, 0.25], ["Ga", "4a", 0, 0, 0], ["Ga", "4c", 0, 0.5717, 0.25], ["Ga", "8f", 0, 0.1865, 0.0524]], "relaxed_in": "r²SCAN", "starting_structure": "a calculated one from the Materials Project"}, "values": {"seebeck_coefficient_microvolt_per_K": null}, "ground_state": {"method": "r²SCAN", "program": "dft", "energy_above_hull_meV_per_atom": 8, "magnetic_order": "none"}, "notes_on_the_results": {"notes": ["The interpolation misses further points by about 32 meV and puts a band edge 58 meV beyond every calculated level, which is more than our check allows. So the figures are only a guide, and aren't counted as this crystal's values.", "The bands are r²SCAN's, corrected by a fit to HSE06's own levels at 54 k-points. Near the edges the fit misses a point that is left out of it by about 18 meV, on average.", "The bands have an overlap of 2.81 eV, against an overlap of 2.35 eV in r²SCAN with spin–orbit coupling. A narrow gap or an overlap can change much with the method, and these results with it.", "Within 0.3 eV of their top, the valence bands have maxima at a point near k = (0.03, 0.18, 0.03) (4 valleys). Here k is in the reciprocal axes of the conventional cell. Valleys with a barrier of under 15 meV between them count as one.", "BoltzTraP2 interpolated the bands from 786 k-points that symmetry leaves distinct, and misses further points in and around the overlap by about 32 meV.", "If the real crystal has a gap, even HSE06 may leave it too narrow or closed, since the structure was relaxed without one, which can move the bonds that set it.", "The undoped crystal's own electrons and holes change the coefficient by 10 μV/K or more up to 10²¹ per cm³ at 300 K, up to 10²¹ at 600 K and up to 10²¹ at 900 K, and the second set's often at heavier doping and lower temperature too. Those values hang on the overlap, and on giving electrons and holes the same relaxation time.", "The undoped values hang on the overlap, and the coefficient above all on the assumption that electrons and holes have the same relaxation time.", "The highest power factor is sought among the dopings of 10¹⁷ to 10²¹ per cm³ that give the coefficient the carriers' own sign, and leave the Fermi level within 0.5 eV of the overlap. At 300, 600 and 900 K it is still rising at one of those limits. At 300, 600 and 900 K its coefficient is under 100 μV/K in size, so the carriers' own conduction of heat would leave a poor thermoelectric."]}, "run_times": {"this_property": ["r²SCAN+SOC single point with band energies, 13 runs (12 atoms, 320 k-points): from 31 s (bands at 12 k-points) to 64 s (bands at 85 k-points) on 16 vCPUs (AMD EPYC), summing to 11 min.", "Gaussian-process model of a hybrid's correction to the bands, 4 runs: 1 to 2 s each on 4 vCPUs (Intel Xeon), summing to 5 s.", "HSE06+SOC single point with band energies, 6 runs (12 atoms, 36 k-points, light settings): from 4.9 min (bands at 6 k-points) to 9.9 min (bands at 9 k-points) on 32 vCPUs (AMD EPYC), summing to 41 min.", "BoltzTraP2, band interpolation and Boltzmann transport (12 atoms, 20 bands, 786 irreducible k-points): 33 s on 4 vCPUs (Intel Xeon).", "BoltzTraP2, band interpolation and search for valleys (12 atoms, 20 bands, 786 irreducible k-points): 20 s on 4 vCPUs (Intel Xeon).", "Together these used 25 vCPU-hours."]}}